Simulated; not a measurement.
{"formula": "Bi2WO6", "space_group": "Pca2_1", "property": "a calculation that gave no result", "of": {"calculation": "the vibrations' shifts with pressure"}, "method": {"name": "the vibrations' shifts with pressure, for the crystal as relaxed in r²SCAN", "program": "dft"}, "structure": {"cell": {"a": 5.48, "b": 16.569, "c": 5.5}, "sites": [["Bi", "4a", 0.0228, 0.0768, 0], ["Bi", "4a", 0.0242, 0.5768, 0.4917], ["W", "4a", -0.0042, 0.7503, 0.0297], ["O", "4a", 0.0701, 0.1422, 0.6092], ["O", "4a", 0.0755, 0.643, 0.0977], ["O", "4a", 0.2149, 0.7694, 0.7952], ["O", "4a", 0.2283, 0.2688, 0.8498], ["O", "4a", 0.2356, 1.0003, 0.2863], ["O", "4a", 0.2352, 0.5005, 0.7766]], "relaxed_in": "r²SCAN", "starting_structure": "a measured one from the Crystallography Open Database"}, "ground_state": {"method": "r²SCAN", "program": "dft", "energy_above_hull_meV_per_atom": 0, "magnetic_order": "none"}, "notes_on_the_results": {"notes": ["No shifts with pressure are given, since the structure rearranges, with atoms moving by up to 0.20 Å.", "The remaining notes are on the crystal's structure and ground state.", "Without spin–orbit coupling, a wide gap in r²SCAN of an oxide of Bi is typically within about 10% of the measured edge of absorption."]}, "run_times": {"this_calculation": ["r²SCAN relaxation in a fixed cell, 8 runs (36 atoms, 100 k-points): from 84 s (4 steps) to 3.3 min (9 steps) on 16 vCPUs (AMD EPYC), summing to 20 min."]}}